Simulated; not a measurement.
{"formula": "GaAlP2", "space_group": "P-4m2", "property": "point defect", "of": {"defect": "Gd on Ga's site"}, "method": {"name": "HSE06 supercell at one k-point, with the atoms held where r²SCAN left them after a search in PBEsol, and corrected for its size, with the 4f electrons of Gd held in the core, as many as Gd³⁺ has", "program": "VASP 6.6.1, with our DFT code for the band gap and the permittivities, and pydefect 0.10.1 for the correction", "known_error": "This sort of defect wasn't checked systematically, but donors' levels deeper than 0.1 eV were 0.3 eV from measured ones on average, and anion vacancies' 0.5 eV; any level at which the 4f shell of Gd gains or loses an electron is missing, and so is any charge that needs one."}, "notes": ["Charges from +2 to −2 were calculated, in a supercell of 48 atoms whose images lie 10.2 Å apart. There, at one mean-value k-point, away from Γ, VASP relaxed 15 defect structures with PBEsol, and then, with r²SCAN, the best at each charge that the defect held. A relaxation stops, often at its first step in the second functional, once it is predicted to gain under 4 meV more in the first or 8 meV in the second, and that gain is counted. One that runs out of steps may have up to 50 meV left. The size correction (after Kumagai and Oba) uses a static permittivity of 10.4 to 10.5 by axis.", "The 4f electrons of Gd are held in the core, so any band edge, level or trapping that they would bring is left out.", "An electron that might trap itself beside it wasn't sought. Only the nearest neighbours are listed, so longer bonds may be left out.", "The remaining notes are on the crystal's structure and ground state.", "The gap in r²SCAN is typically 20 to 30% too narrow, by our tests."], "caution": "Some of these results are doubtful; see the notes after them.", "values": {"host_band_gap_eV": 2.29, "stable_charges": [0], "transition_levels": []}, "structure": {"cell": {"a": 3.867, "c": 5.464}, "sites": [["Ga", "1a", 0, 0, 0], ["Al", "1c", 0.5, 0.5, 0.5], ["P", "2g", 0, 0.5, 0.2501]], "relaxed_in": "r²SCAN", "starting_structure": "a calculated one from the Materials Project"}, "ground_state": {"method": "r²SCAN", "program": "our DFT code", "energy_above_hull_meV_per_atom": 4, "magnetic_order": "none"}, "notes_on_the_results": {"notes": ["VASP then ran HSE06 on two of the defect's structures and on the perfect cell, with the atoms held. Those are the states that were stable in r²SCAN or might become so, and the hybrid hasn't tested any other charge. The valence-band top is the perfect cell's highest level, moved by r²SCAN's step from its k-point to the true top, and the gap of 2.3 eV is HSE06's by our DFT code.", "The defect is neutral at every Fermi level, with no level found in the gap. No positive state was found to be stable in the gap. No negative state was found to be stable in the gap (though the crossing (0/−1) lies only 0.29 eV inside the conduction band).", "Counting from the valence-band top, the study from r²SCAN's energies, in the same gap, has no level in the gap.", "At a charge of 0, it has 4 P at 2.67 Å, where Ga had 4 P at 2.37 Å.", "Another form of this crystal is 1 meV per atom lower, so this one may be unstable to a distortion that this supercell can't hold."]}, "run_times": {"this_property": ["Our DFT code, r²SCAN single point (4 atoms, 108 k-points): 3 s on 4 vCPUs (AMD EPYC 9R45).", "Our DFT code, HSE06 single point with band energies (4 atoms, 108 k-points, bands at 1 k-point): 12 s on 16 vCPUs (Intel Xeon).", "Our DFT code, r²SCAN single point with band energies (4 atoms, 216 k-points, bands at 4 k-points): 5 s on 4 vCPUs (Intel Xeon 6975P-C).", "Our DFT code, r²SCAN DFPT Γ-point phonons, permittivity and Born charges with their ground state (4 atoms, 245 k-points, 700-point k-mesh for the density and further k-points of its own for the field's response): 22 s on 4 vCPUs (Intel Xeon 6975P-C).", "pydefect, finite-size charge corrections, 18 runs: 1 to 3 s each on 4 vCPUs, summing to 43 s.", "Its runs, timed or not, include those on the perfect crystal, and the semilocal search for the defect's structures."]}}